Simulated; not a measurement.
{"formula": "La2Ga", "space_group": "Pnma", "property": "relaxed structure and formation energy", "method": {"name": "r²SCAN", "program": "dft", "known_error": "On alloys and other crystals with few anions or none in our tests, it missed measured formation enthalpies by 0.05 eV per atom and volumes by 1.5% on average. Its competing phases and elements may have used any of our builds. Put on one zero, their energies agreed within 0.13 meV per atom in nine of ten, but about one magnetic run in fifty ended in another state."}, "notes": ["The hull is built from a list of measured and predicted phases of these elements, in the same method. Most of those were relaxed by a learned potential and then loosely by DFT, which in a few left the potential's cell as it was.", "The states at the Fermi level are averaged over about 0.1 eV.", "A label such as La1 counts that element's sites, in the structure's order.", "The formation energy is relative to double hcp La and α-Ga."], "caution": "Some of these results are doubtful; see the notes after them.", "structure": {"cell": {"a": 6.806, "b": 5.276, "c": 9.876}, "sites": [["La", "4c", 0.0047, 0.25, 0.1886], ["La", "4c", 0.2065, 0.25, 0.5812], ["Ga", "4c", 0.2256, 0.25, 0.8992]], "relaxed_in": "r²SCAN", "before_relaxation": {"source": "a calculated one from the Alexandria database", "space_group": "Pnma", "cell": {"a": 6.807, "b": 5.292, "c": 9.887}, "sites": [["La", "4c", 0.0066, 0.25, 0.1908], ["La", "4c", 0.1988, 0.25, 0.5814], ["Ga", "4c", 0.2207, 0.25, 0.9002]]}}, "values": {"formation_energy_eV_per_atom": -0.494, "energy_above_hull_meV_per_atom": 4, "cohesive_energy_eV_per_atom": 4.06, "band_gap_eV": 0.0, "states_at_fermi_level_per_eV_per_atom": 0.62, "unenhanced_sommerfeld_coefficient_mJ_per_K2_per_mol_of_atoms": 1.47, "density_g_per_cm3": 6.51, "volume_Å3_per_atom": 29.55, "magnetic_order": "none", "dimensions_of_bonding": 3, "is_polar": false, "nearest_neighbours_Å": {"La–Ga": 3.14}, "neighbours": {"La1": "5 Ga (2 at 3.19, 1 at 3.23 and 2 at 3.83 Å) and 8 La at 3.35 to 4.11 Å", "La2": "5 Ga at 3.14 to 3.54 Å and 8 La at 3.35 to 4.18 Å", "Ga": "10 La at 3.14 to 3.83 Å"}, "lowest_mixture_of_other_formulas": [{"formula": "La5Ga3", "space_group": "P4/ncc", "share_of_atoms": 0.667, "formation_energy_eV_per_atom": -0.557, "structure_is_from": "the Materials Project"}, {"formula": "La3Ga", "space_group": "P2_1/c", "share_of_atoms": 0.333, "formation_energy_eV_per_atom": -0.38, "structure_is_from": "our own calculations"}], "energy_above_that_mixture_meV_per_atom": 4}, "notes_on_the_results": {"notes": ["DFT reaches this structure both by itself and after a learned potential has taken the relaxation's first steps. No distortion of lower symmetry was looked for, except any that an order of spins or orbitals brings, so the crystal may be unstable against one.", "Learned potentials relaxed some other structures of this formula and put them higher, and DFT didn't calculate them, so one may still be lower. The nearest is in space group P6_3/mmc, and is estimated to lie about 45 meV per atom higher.", "The relaxed crystal is itself among the listed phases, one built by analogy with a form of Pr₂Ga.", "No lower state came from starting with parallel or opposed spins."]}, "run_times": {"relaxation_and_ground_state": ["The learned potential PET-MAD, first guess at the structure, which DFT may not use (12 atoms): 11 s on 4 vCPUs (Intel Xeon).", "r²SCAN single point, 8 runs (12 atoms): from 16 s (96 k-points, light settings) to 69 s (96 k-points, spin-polarised, light settings) on 4 vCPUs, summing to 5.5 min.", "r²SCAN single point, 4 runs: from 14 s (12 atoms, 96 k-points, spin-polarised, light settings) to 28 s (24 atoms, 48 k-points, spin-polarised, light settings) on 16 vCPUs (AMD EPYC), summing to 82 s.", "r²SCAN relaxation (12 atoms, 108 k-points, 11 steps): 35 s on 16 vCPUs (AMD EPYC).", "r²SCAN relaxation (12 atoms, 48 k-points, 6 steps): 27 s on 4 vCPUs (AMD EPYC).", "r²SCAN single point with band energies (12 atoms, 120 k-points, bands at 137 k-points): 22 s on 16 vCPUs (AMD EPYC).", "Together these used 62 vCPU-minutes."]}}